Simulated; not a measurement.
{"formula": "MgGe2VO6", "space_group": "P2_1/c", "property": "altermagnetism and spin splitting", "method": {"name": "r²SCAN+U (U = 1 eV on V)", "program": "dft", "known_error": "Its classing of a given order agreed with a second analysis for all 137 antiferromagnets in our tests, so it is as sure as the calculated order and structure."}, "notes": ["The remaining notes are on the crystal's structure and ground state.", "In our tests on oxides, the gap in r²SCAN with a U missed measured ones by 0.5 eV on average, and was about as often too wide as too narrow.", "r²SCAN+U can choose the wrong magnetic order, or give one to a crystal that really has none."], "caution": "Some of these results are doubtful; see the notes after them.", "structure": {"cell": {"a": 9.835, "b": 9.068, "c": 5.356, "beta": 104.25}, "sites": [["Mg", "4e", 0.2418, 0.0125, 0.4472], ["Ge", "4e", 0.059, 0.1602, 0.8342], ["Ge", "4e", 0.4567, 0.1558, 0.2561], ["V", "4e", 0.246, 0.6617, 0.4561], ["O", "4e", 0.1123, 0.1788, 0.1811], ["O", "4e", 0.1243, 0.6571, 0.7419], ["O", "4e", 0.1407, 0.0149, 0.729], ["O", "4e", 0.3611, 0.6548, 0.17], ["O", "4e", 0.3704, 0.5094, 0.6996], ["O", "4e", 0.3876, 0.2063, 0.5247]], "relaxed_in": "r²SCAN+U (U = 1 eV on V)", "starting_structure": "a calculated one from the Materials Project"}, "values": {"is_altermagnet": false, "largest_spin_moment_within_a_sphere_μB": 2.2, "best_other_order_less_best_altermagnet_meV_per_magnetic_atom": -0.8}, "ground_state": {"method": "r²SCAN+U", "program": "dft", "energy_above_hull_meV_per_atom": 53, "magnetic_order": "antiferromagnetic"}, "notes_on_the_results": {"notes": ["In the calculated order, spins are opposed in all of the V–V pairs at 3.12 Å. The real crystal's pattern can be another.", "It isn't an altermagnet, since an inversion takes one spin's atoms to the other's, which makes the two spins' bands the same at every k-point. Of the orders that were searched, the best altermagnet lies within 1 meV per V of it, which is too close to rank. That compares the best order of each sort on the structure and k-points of the search's rougher runs, and so leaves out what each gains by relaxing.", "The remaining notes are on the crystal's structure and ground state.", "Another structure of this formula, one from the Materials Project in space group C2/c, lies 12 meV per atom below the crystal."]}}